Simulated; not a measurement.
{"formula": "Ir3PtGe4", "space_group": "Pm", "property": "orbital make-up of the electronic states", "method": {"name": "r²SCAN, with Löwdin's projections of the states", "program": "our DFT code", "known_error": "In our tests on 61 crystals, our DFT code and VASP agreed within 0.05 eV on a centre and 1 point on a share nine times in ten, but another choice of orbitals often changes a share by 10 to 60% of itself, and typically moves a centre by 0.1 eV, or by 0.3 for an early metal's d and 0.7 for a metal's p."}, "notes": ["Our DFT code projects the states on free atoms' orbitals, made orthogonal by Löwdin's method, and our own script averages over energy, so counts and shares are approximate.", "A shell's centre is the mean energy of the middle 80% of its filled states, over all its element's atoms, and its marks are the means around their 10% and 90% points. Its count includes its share of the bonds, so a formally empty shell has one too.", "Energies are from the Fermi level, and states are counted down to −12 eV, or −17 for Ge 4s and Ge 4p. A shell may have gaps between its marks, so its centre is a mean and needn't be a level. Weight in a distant band can pull a mark far out, and the centre too.", "Densities of states are of both spins, and are converged to about 5%, except beside narrow peaks and in dips. Those at the Fermi level are averaged over about 0.1 eV, so beside a steep edge they take in its tail.", "The rest of the states lies in shells that aren't named, such as most elements' outer s, or in no orbital, as between the atoms. Most metals' empty p shells aren't projected on, so their neighbours' counts and shares take in part of that weight.", "These states are calculated without spin–orbit coupling, which would split Ir 5d and Pt 5d."], "values": {"filled_shells": {"Ir 5d": {"electrons_per_atom": 8.1, "centre_eV": -2.95, "lower_mark_eV": -5.9, "upper_mark_eV": -0.9}, "Pt 5d": {"electrons_per_atom": 8.9, "centre_eV": -3.89, "lower_mark_eV": -6.2, "upper_mark_eV": -1.6}, "Ge 4s": {"electrons_per_atom": 1.4, "centre_eV": -9.3, "lower_mark_eV": -11.5, "upper_mark_eV": -3.7}, "Ge 4p": {"electrons_per_atom": 2.7, "centre_eV": -4.24, "lower_mark_eV": -7.9, "upper_mark_eV": -1.1}}, "states_at_the_fermi_level_per_eV_per_atom": 0.32, "mean_states_per_eV_per_atom_in_ranges_from_the_fermi_level": {"−1.5 to 0 eV": 0.69, "−0.3 to 0 eV": 0.46, "0 to 0.3 eV": 0.22, "0 to 1.5 eV": 0.21}, "shares_at_the_fermi_level_percent": {"Ir 5d": 46, "Ge 4p": 35, "Pt 5d": 7, "Ge 4s": 6, "the rest": 6}, "states_at_the_fermi_level_per_eV_per_atom_of_its_element": {"Ir 5d": 0.39, "Pt 5d": 0.17, "Ge 4s": 0.039, "Ge 4p": 0.22}}, "structure": {"cell": {"a": 5.572, "b": 3.597, "c": 6.293, "beta": 90.3}, "sites": [["Ir", "1a", 0, 0, 0], ["Ir", "1a", 0.5003, 0, 0.086], ["Ir", "1b", -0.0032, 0.5, 0.5906], ["Pt", "1b", 0.4982, 0.5, 0.4994], ["Ge", "1a", 0.3033, 0, 0.7192], ["Ge", "1a", 0.8184, 0, 0.3689], ["Ge", "1b", 0.1861, 0.5, 0.2139], ["Ge", "1b", 0.696, 0.5, 0.8794]], "relaxed_in": "r²SCAN", "starting_structure": "a calculated one from the Open Quantum Materials Database"}, "ground_state": {"method": "r²SCAN", "program": "our DFT code", "energy_above_hull_meV_per_atom": 0, "magnetic_order": "none"}, "notes_on_the_results": {"notes": ["Within 1.5 eV of the Fermi level the density of states, per eV and atom and averaged over about 0.1 eV, is highest (0.99) at −1.25 eV. Within 1.5 eV of the Fermi level it is lowest (0.14) at +0.80 eV."]}, "run_times": {"this_property": ["Our DFT code, r²SCAN single point with density of states (8 atoms, 420 k-points, 2,376-point k-mesh for the density of states): 80 s on 16 vCPUs (AMD EPYC)."]}}